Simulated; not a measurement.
{"property": "XPS core-level shifts at a defect", "host": "α-quartz SiO₂", "formula": "SiO2", "space_group": "P3_221", "defect": "Bi on a site of Si", "symbol": "Bi_Si(+1)", "charge": 1, "series": ["Core-level shifts of the host's atoms around a guest on a site of Si in α-quartz SiO₂"], "method": "Every value is calculated by DFT, and not measured, in the plane-wave PAW program VASP 6.6.1. The cell has 144 sites, on a lattice from r²SCAN in our DFT code, with one mean-value k-point, a cutoff of 410 eV and the PAW files Bi_d, O and Si_GW. The start is the lowest state of this charge in an earlier search of many sites, shapes and spins, in r²SCAN and HSE06. Its relaxation is in the meta-GGA r²SCAN, as a closed shell. That state's bonds, charges and core levels are used to choose at most three atoms, within 5.5 Å of the defect. On that structure, r²SCAN, the screened hybrid HSE06 and the GGA PBEsol give each one's binding energy as the difference of two total energies (ΔSCF), without and with a whole core hole. Its electron leaves the cell, the valence electrons relax, and the atoms and the other core electrons are held. The hole has no spin, and there is no spin–orbit coupling. Such an energy holds a constant of the PAW file, so only its shift is given, from a reference in the same supercell. Our own code aligns each cell with the perfect one by its far atoms' core levels, and takes out the potential of a charged defect's images, as Kumagai and Oba's point charges (Phys. Rev. B 89, 195205) in the crystal's calculated static permittivity. Bader charges are from critic2, with the smooth valence density summed in the whole density's basins, so they can differ from all-electron ones. The warm-ups start from neutral atoms' density, which in a charged cell draws a harmless warning from VASP's mixer (BRMIX).", "definitions": "A positive shift is to a higher binding energy. It's that between two peaks of one sample, with one Fermi level, in the limit of few defects. A defect that moves the Fermi level also moves all the peaks together, which isn't counted. A charged defect's own potential is counted, with no screening by free carriers or by a nearby defect of the other sign. The initial-state part is from the Kohn–Sham core level in the ground state, and the screening part is the rest, which is negative where the electrons screen the hole better than at the reference. The final state is the one that an SCF with a closed shell reached, and there are no satellites, widths or intensities. Few atoms lie beside a dilute defect, so a shift doesn't show that its peak could be seen. A small v is a vacancy.", "lab_check": "This method missed its lab check, whose mark was a mean miss of 25%. On 36 shifts of a host's atom with one or two known bonds changed, r²SCAN's mean miss was 0.63 eV, or 56% of the measured shifts' mean size (59% in HSE06 and 52% in PBEsol). Of the 34 that were measured at 0.3 eV or more, it gave 33 the right sign and 1 almost no shift, but it gave the smaller shift of Si–H in silicon the wrong sign. All are lines of O, C, Si, Ge or As, so no metal's line was checked, and none was measured at a lone defect in a bulk crystal. They are of the same bond at a surface, at an interface or in a film, where its strain, screening and charge differ. Our shift was too large in 13 of the 14 where our defect was charged (mostly O–H), and too small in 15 of the 22 where it was neutral. On 6 shifts between two forms of a guest, mostly in heavily doped or implanted samples, r²SCAN's mean miss was 2.55 eV (89%), with every sign right. Most of that miss is from two shifts in SiO₂ between forms of opposite charge, which it made about 2.5 times too large.", "known_error": "In our tests in r²SCAN, a cell about twice as large moved 35 shifts at 16 charged defects by a mean 0.02 eV (1.5% of their mean size) and at most 0.08, and 12 shifts at 6 neutral ones by a mean 0.04 eV (6%) and at most 0.15, at a deep defect in silicon. A cutoff of 600 eV with harder PAW files for the light elements moved 20 shifts by a mean 0.01 eV (0.7%). Like atoms' core levels in the perfect cells differ by up to 0.04 eV, and mostly by under 0.01, so a shift of under 0.1 eV means little. Searching 47 defects again, with three times the random moves, found a state that was over 0.1 eV lower at 5 of their 154 stable charges (3%), all in oxides.", "notes": ["Bi's own line isn't given, as this defect is the reference for Bi's other forms in this crystal.", "In our tests on a few gas molecules, the frozen core of this PAW file for Si made Si 2p shifts about 10% larger than all-electron ΔSCF's in PySCF with bonds to F or Cl, and about 20% with bonds to O."], "lines": [{"line": "O 1s", "atom": "O3", "which": "the O whose bonds the defect changes most, or one of several such, which is on or near a site of its own, 2.0 Å from the nearest part of the defect", "neighbours_in_r²SCAN": "1 Si at 1.67 Å and 1 Bi at 1.97 Å", "Bader_charge_in_r²SCAN_e": -1.25, "against": "the line of O in the perfect crystal", "no_value": {"r²SCAN": "With the core hole, the far atoms feel about half of the usual charge or less, by a rough test of ours. So unless a filled defect level is only polarised, the valence band may have given the defect much of an electron, leaving a hole spread over the cell, whose energy this cell can't give."}}, {"line": "Si 2p", "atom": "Si6", "which": "of the Si at and around the defect, the one with the largest initial-state shift, which is on or near a site of its own, 3.3 Å from the nearest part of the defect", "neighbours_in_r²SCAN": "4 O at 1.60 to 1.67 Å", "Bader_charge_in_r²SCAN_e": 3.22, "against": "the line of Si in the perfect crystal", "shift_eV": {"r²SCAN": 0.86, "HSE06": 0.91, "PBEsol": 0.83}, "agreement_between_methods": "The three methods agree on the sign. They span 0.08 eV, or 9% of their mean size.", "parts_in_r²SCAN_eV": {"initial_state": 1.06, "screening": -0.2}, "alignment_and_images_included_in_r²SCAN_eV": 0.79, "reference_sites_in_r²SCAN": [{"neighbours": "4 O at 1.61 to 1.62 Å", "Bader_charge_e": 3.23}]}], "structure_in_r²SCAN": {"shape": "One Bi lies on a 4-fold site of Si, with 4 O at 1.97 to 1.99 Å.", "largest_force_eV_per_Å": 0.02, "triplet_above_the_closed_shell_at_this_structure_and_k_point_eV": 2.21, "nearest_and_most_shifted_atoms": {"columns": "atom, x, y and z (Å from the defect's middle), Bader charge (e), and initial-state shift (eV; O 1s and Si 2p) from its own site in the perfect crystal, or for one of the defect's own atoms from its reference", "rows": ["Bi1 0.000 0.000 0.000 +2.54 –", "O2 -0.626 1.756 -0.648 -1.25 +2.17", "O3 1.836 0.366 0.624 -1.25 +2.17", "O4 -1.077 -0.772 1.479 -1.25 +2.14", "O5 -0.122 -1.331 -1.469 -1.25 +2.14", "Si6 2.619 -0.364 1.900 +3.22 +1.06", "Si7 -2.624 -0.360 1.911 +3.22 +0.99", "Si8 1.008 -2.464 -1.901 +3.22 +0.98", "Si9 -1.653 2.080 -1.915 +3.22 +1.02", "O10 1.811 -1.681 2.342 -1.62 +1.10", "O11 -0.603 2.464 2.353 -1.62 +0.89", "O12 -2.419 0.743 -2.366 -1.62 +1.07", "O13 -3.437 0.136 0.609 -1.62 +1.03", "O14 1.853 -2.924 -0.606 -1.62 +1.01", "O15 2.490 0.703 -2.397 -1.62 +0.87", "O16 1.966 -1.805 -3.009 -1.61 +0.89"]}, "primitive_cell_Å": ["4.9192 0.0000 0.0000", "-2.4596 4.2602 0.0000", "0.0000 0.0000 5.4160"], "supercell_matrix": [[-2, 1, 0], [-2, -3, 0], [2, 1, 2]], "nearest_image_Å": 13}, "run_times": ["r²SCAN relaxation in VASP, with core levels and a triplet's single point (144 atoms): 932 s on 16 vCPUs (AMD EPYC).", "r²SCAN relaxation of the perfect cell in VASP, with core levels and Bader charges (144 atoms): 271 s on 16 vCPUs (Intel Xeon).", "r²SCAN single point in VASP, and its Bader charges in critic2, 2 runs (144 atoms): 191 to 200 s each on 16 vCPUs (AMD EPYC).", "r²SCAN single points without a core hole and with each, in VASP, from a semilocal warm-up, 3 runs (144 atoms): 248 to 423 s each on 16 vCPUs (AMD EPYC, Intel Xeon).", "HSE06 single point without a core hole, in VASP, from a semilocal warm-up, 2 runs (144 atoms): 608 to 615 s each on 16 vCPUs (AMD EPYC).", "HSE06 single point with a core hole, in VASP, from a semilocal warm-up, 2 runs (144 atoms): 913 to 949 s each on 16 vCPUs (AMD EPYC).", "PBEsol single points without a core hole and with each, in VASP, from a semilocal warm-up, 2 runs (144 atoms): 152 to 338 s each on 16 vCPUs (AMD EPYC).", "PBEsol single point without a core hole, in VASP, from a semilocal warm-up (144 atoms): 74 s on 16 vCPUs (Intel Xeon)."]}